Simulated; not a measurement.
{"formula": "BiInSe3", "space_group": "Cmc2_1", "property": "refractive index and optical absorption", "method": {"name": "r²SCAN+rVV10 by independent particles, moved to HSE06's gap, without excitons, local fields, phonons or spin–orbit coupling", "program": "dft", "known_error": "In our tests on 54 crystals with direct gaps over 1.2 eV, it missed the refractive index measured below the gap by 3% on average, while Abbe numbers were about a quarter too high, and absorption near the edge was often only half the measured."}, "notes": ["Local fields would lower the index and the absorption most for light polarised perpendicular to its layers. In our tests on four layered semiconductors, that index less the one within the layers was 0.2 to 0.6 too high, so a large birefringence may be half the real one, and a small one many times too small or of the wrong sign. If p, d or f levels of Bi form a band edge, spin–orbit coupling mixes them, which can shrink the spread between polarisations.", "The onsets share the error of HSE06's gap. In our tests on 56 compounds of Tl, Pb or Bi, HSE06 without spin–orbit coupling missed the measured gap by 0.5 eV on average, and was usually too wide.", "Coordinates of k are in the reciprocal axes of the conventional cell.", "The remaining notes are on the crystal's structure and ground state.", "Without spin–orbit coupling, the gap in r²SCAN+rVV10 of a compound of Pb, Bi or Po can be far wider than the real one, as it is in PbTe and Bi₂Te₃.", "With spin–orbit coupling a gap in r²SCAN+rVV10 is usually too narrow, so it needn't be nearer the real one than the gap without."], "caution": "Some of these results are doubtful; see the notes after them.", "structure": {"cell": {"a": 3.973, "b": 20.005, "c": 7.055}, "sites": [["Bi", "4a", 0, 0.1527, 0], ["In", "4a", 0, 0.3497, 0.0138], ["Se", "4a", 0, 0.0824, 0.3436], ["Se", "4a", 0, 0.2397, 0.6437], ["Se", "4a", 0, 0.4256, 0.3335]], "relaxed_in": "r²SCAN+rVV10", "starting_structure": "a calculated one from the Alexandria database"}, "values": {"refractive_index_at_long_wavelengths": 3.31, "electronic_permittivity": 11.0, "refractive_index_at_589_nm": 4.2, "refractive_index_at_589_nm_by_polarisation": {"along a": 4.19, "along b": 4.33, "along c": 4.09}, "birefringence_at_long_wavelengths": 0.121, "birefringence_at_589_nm": 0.247, "abbe_number": null, "onset_of_direct_absorption_at_1_per_μm_eV": 1.91, "onset_above_band_gap_eV": 0.42, "onset_of_direct_absorption_at_10_per_μm_eV": 2.26, "direct_absorption_at_589_nm_per_μm": 4.8, "efficiency_of_an_ideal_solar_cell_0.5_μm_thick_by_direct_absorption_percent": 17.8}, "ground_state": {"method": "r²SCAN+rVV10", "program": "dft", "energy_above_hull_meV_per_atom": 24, "magnetic_order": "none"}, "notes_on_the_results": {"notes": ["Every transition is moved up by 0.32 eV, which makes the least direct gap 1.89 eV, as in HSE06. The band gap in HSE06 is 1.49 eV, and without phonons nothing is absorbed between the two.", "The transition across r²SCAN+rVV10's least direct gap, at a point near k = (0, 0.45, 0), is allowed: its Kane energy 2|p|²/m is 1.52 eV, as a mean over polarisations (0.00 along a, 4.6 along b and 0.01 along c).", "Some polarisation reaches 1 per μm at 1.89 eV, and at 2.17 eV all of them do, a spread of 0.28 eV. By axis, it is first reached at 2.17 eV along a, 1.89 eV along b and 2.12 eV along c.", "Up to 9 eV, the mean ε₂, smoothed, has peaks of 22 at 3.6 eV and 7.9 at 5.9 eV.", "Light of 589 nm lies above the direct gap, so the index there is the real part of a complex one, which we haven't tested and which can change fast with the wavelength. The mean index rises by 0.6862 from 656 to 486 nm, for an Abbe number of 4.7, which doesn't count, since the crystal absorbs at or near those wavelengths.", "Sunlight (AM1.5G) offers 29.4 mA/cm² above the band gap of 1.49 eV, of which a film 500 nm thick on a mirror, with no reflection at its front, absorbs 16.5 by direct transitions. With only the radiative loss of a perfect absorber with that gap, a film's efficiency would be 17.8%. With so indirect a gap a real film also absorbs with a phonon's help, as silicon does, and could be far more efficient.", "Spin–orbit coupling, which is left out, narrows the least direct gap by 0.35 eV, and may move the onsets by as much. The absorption at 589 nm could then be much stronger. A solar cell's efficiency could be far from this one.", "The remaining notes are on the crystal's structure and ground state.", "Another structure of this formula, one built by analogy in space group P2_1/m, lies 22 meV per atom below the crystal."]}, "run_times": {"this_property": ["HSE06 single point with band energies (10 atoms, 80 k-points, bands at 5 k-points): 68 s on 16 vCPUs (AMD EPYC).", "r²SCAN+rVV10 single point with independent-particle optics, 2 runs (10 atoms, 60 k-points): 42 s (1 k-point for the optics, 19 empty bands) and 6.2 min (51 empty bands) on 4 vCPUs (AMD EPYC).", "Together these used 46 vCPU-minutes."]}}